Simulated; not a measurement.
{"formula": "GaN", "space_group": "P6_3mc", "property": "point defect", "of": {"defect": "F on N's site"}, "method": {"name": "r²SCAN supercell at one k-point, searched from several starting structures in PBEsol, relaxed in VASP, given its energies by single points in our DFT code, corrected for its size, and set against HSE06's band edges, with VASP's changes of energy in a larger supercell of 140 atoms", "program": "VASP 6.6.1 for the supercells' structures, with our DFT code for their energies, our DFT code for the band edges and the permittivity, and pydefect 0.10.1 for the correction", "known_error": "This sort of defect wasn't checked systematically, but donors' levels deeper than 0.1 eV were 0.4 eV from measured ones on average, and anion vacancies' 0.6 eV; formation energies were 0.5 eV off for Schottky and Frenkel pairs, nearly all in halides, and a like calculation of neutral oxygen vacancies was 0.8 eV off; those tests had no larger supercell. All those tests but the oxygen vacancies' had VASP's energies for the supercells, and not our DFT code's. The cells weren't relaxed again in our DFT code, which would usually change the energies only slightly."}, "notes": ["Charges from +2 to 0 were calculated, in a supercell of 72 atoms whose images lie 9.5 Å apart. There, at one mean-value k-point, away from Γ, VASP relaxed eleven defect structures with PBEsol, and then, with r²SCAN, the best at each charge that the defect held. A relaxation stops, often at its first step in the second functional, once it is predicted to gain under 4 meV more in the first or 8 meV in the second, and that gain is counted. One that runs out of steps may have up to 50 meV left. The size correction (after Kumagai and Oba) uses a static permittivity of 9.6 to 10.6 by axis.", "The remaining notes are on the crystal's structure and ground state.", "The gap in r²SCAN is typically 20 to 30% too narrow, by our tests."], "caution": "Some of these results are doubtful; see the notes after them.", "values": {"host_band_gap_eV": 3.2, "stable_charges": [2, 0], "further_charges_may_be_stable": true, "transition_levels": [{"charges": "+2/0", "above_valence_band_eV": 2.68, "below_conduction_band_eV": 0.51}], "formation_energy_with_fermi_level_at_valence_band_top_eV": {"+2": -2.13, "0": 3.24}, "formation_energy_with_fermi_level_in_mid_gap_eV": 1.07, "growth_for_these_energies": {"favours_the_defect": "most", "chemical_potentials_from_elements_at_0_K_eV": {"F": -3.87, "N": -1.31}, "in_equilibrium_with": ["elemental Ga", "solid GaF₃ from the Materials Project"]}}, "structure": {"cell": {"a": 3.183, "c": 5.183}, "sites": [["Ga", "2b", "1/3", "2/3", 0], ["N", "2b", "1/3", "2/3", 0.3768]], "relaxed_in": "r²SCAN", "starting_structure": "a calculated one from the Materials Project"}, "ground_state": {"method": "r²SCAN", "program": "our DFT code", "energy_above_hull_meV_per_atom": 0, "magnetic_order": "none"}, "notes_on_the_results": {"notes": ["Aligned by the mean electrostatic potential, HSE06's valence-band top lies 0.56 eV below r²SCAN's, and its conduction-band bottom 0.30 eV above r²SCAN's, whose gap is 2.34 eV with the supercell's settings. Unless it is said below, a deep level stays put while those edges move, so its depth changes by that edge's shift.", "The formation energies and levels are from single points in our DFT code with r²SCAN, at the same k-point, on the structures that VASP relaxed: the perfect cell's and the defect's at charges of +2, +1 and 0, and also as the trapped electron distorts it. The elements' energies are our DFT code's too, as the chemical potentials are. The structures, the spins, the orbitals that decide which states count, the changes in the larger supercell and the relaxation that follows a capture are VASP's. So are r²SCAN's own gap and band edges above.", "With r²SCAN, VASP also relaxed the states that are stable or nearly so in a larger supercell, of 140 atoms whose images lie 12.2 Å apart, and corrected them likewise. That changed their energies by −0.05 eV at +2, +0.06 eV at +1, +0.09 eV at +1 with the electron trapped and +0.15 eV at 0. The results include those changes, while the structures, the relaxation that follows a capture and any other state's energy are the first cell's. Counting from the valence-band top, the first cell alone gave (+2/+1) at 2.58 eV; (+1/0) unsettled at 2.59 eV.", "The level (+2/0) takes more than one electron at once, but there the charge +1 lies 0.03 eV higher with its electron self-trapped (and its self-interaction taken out), so near that a negative U isn't shown.", "At a charge of +2, it has 4 Ga at 2.18 to 2.26 Å, where N had 4 Ga at 1.95 Å. At a charge of 0, it has 3 Ga at 1.94 to 2.11 Å, where N had 4 Ga at 1.95 Å, and lies 1.1 Å off the site.", "The following capture's numbers are only for information, and aren't settled, since one of its two states is never stable. At a charge of +1 the defect can capture a hole from the valence-band top, which frees 2.71 eV. The atoms then move, by 3.0 amu^½ Å in mass-weighted distance, and give 1.08 eV to phonons, so the emission peaks at 1.63 eV. Of that relaxation, 0.20 eV is the correction for the cell's size, mostly for the ions' polarisation beyond it. The motion and its forces are only those within the cell. By the forces that set off that motion, the phonons' mean energy is 45 meV, and so the Huang–Rhys factor is 24. That makes the band 0.52 eV wide at half its height in the cold, and 0.62 eV at 300 K. The two states' parabolas cross 0.62 eV up, which is the classical barrier to capture without light. Any error in HSE06's gap passes into these energies. This capture is at the level (+2/+1), 2.71 eV above the valence-band top and 0.48 eV below the conduction-band bottom. That isn't among the levels above, since the state at a charge of +1 misses being stable by 0.03 eV where it comes nearest. In that state the electron traps itself. 32% of its orbital is on one Ga, with 16% in all on two N and 8% on one F nearby. The Ga's 3 bonds to N, of 1.89 Å, lengthen by 0.06 Å, and its bond to F, of 2.18 Å, lengthens by 0.38 Å.", "No run was made at a negative charge, since the search stops where PBEsol shows no level of the defect's own for more electrons, so such a state isn't ruled out.", "With the Fermi level at the valence-band top, the formation energy is 0.58 eV at a charge of +1. By these runs that charge is never stable.", "F₂ and N₂ are taken as no richer than at 1000 K and 1 bar, and all else is at 0 K. With the Fermi level less than 1.06 eV above the valence-band top its energy is below zero, so it would form until it had pushed the Fermi level back.", "Only the nearest neighbours are listed, so longer bonds may be left out. HSE06 often makes so wide a gap too narrow, by a few tenths of an eV or, in the widest, by over 2 eV, so levels may lie further from one edge or both than is given, and one just inside the true gap may be missed. The edges' error also passes into the formation energies of charged states, and of those with a shallow or localised carrier."]}, "run_times": {"this_property": ["Our DFT code, r²SCAN single point, 6 runs: from 5 s (4 atoms, 245 k-points) to 58 s (72 atoms, 1 k-point, spin-polarised, charged cell) on 4 vCPUs, summing to 3.4 min.", "Our DFT code, HSE06 single point (4 atoms, 245 k-points): 9 s on 16 vCPUs (AMD EPYC).", "Our DFT code, r²SCAN single point with band energies, 2 runs (4 atoms, 486 k-points): 3 s (bands at 4 k-points) and 12 s (bands at 28 k-points) on 4 vCPUs.", "Our DFT code, r²SCAN DFPT Γ-point phonons, permittivity and Born charges with their ground state (4 atoms, 486 k-points, 486-point k-mesh for the density and further k-points of its own for the field's response): 17 s on 4 vCPUs (AMD EPYC).", "pydefect, finite-size charge corrections, 17 runs: 2 to 3 s each on 4 vCPUs, summing to 38 s.", "Its runs, timed or not, include those on the perfect crystal, and any on an element, but not those behind its hull of competing phases."]}}